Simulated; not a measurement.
{"formula": "Mg2InSn3", "space_group": "Cmmm", "property": "electric field gradients and quadrupole couplings", "method": {"name": "r²SCAN", "program": "dft", "known_error": "In our tests on 74 crystals, 83 quadrupole couplings of various elements lay typically 10% from the measured ones, and within 25% four times in five, though small ones can be far off."}, "notes": ["The gradients are for atoms at rest. Vzz is the tensor's principal value of largest size. A coupling is the size of eQVzz/h, for the isotope's tabulated quadrupole moment Q (Stone, IAEA, INDC(NDS)-0833, 2021). A site's number counts its element's sites in the structure's order.", "Spin–orbit coupling is left out, which can move the gradients at and beside In and Sn. In our tests it moved some heavy elements' by next to nothing, and Bi's in Bi₂Se₃ by over half.", "The remaining notes are on the crystal's structure and ground state.", "r²SCAN puts grey tin, the reference for Sn, about 0.1 eV per atom too far below white tin, the metal (against the real difference in Mehl et al., arXiv:2010.07168). So a metal's formation energy can be about 0.1 eV too high for each Sn atom, as our fit to measured intermetallics also finds, with a wide scatter. That changes its energy above the hull only where elemental Sn is a competing phase."], "caution": "Some of these results are doubtful; see the notes after them.", "values": {"sites": {"Mg": {"Vzz_1e21_V_per_m2": 0.41, "asymmetry": 0.11, "isotope": "25Mg", "quadrupole_coupling_size_MHz": 1.97, "highest_NQR_line_MHz": 0.59}, "In": {"Vzz_1e21_V_per_m2": 6.22, "asymmetry": 0.65, "Vzz_axis": "along b", "isotope": "115In", "quadrupole_coupling_size_MHz": 116, "highest_NQR_line_MHz": 18.7}, "Sn1": {"Vzz_1e21_V_per_m2": -5.65, "asymmetry": 0.04}, "Sn2": {"Vzz_1e21_V_per_m2": 12.1, "asymmetry": 0.55}}}, "structure": {"cell": {"a": 4.445, "b": 15.258, "c": 4.359}, "sites": [["Mg", "4i", 0, 0.3342, 0], ["In", "2a", 0, 0, 0], ["Sn", "2c", 0.5, 0, 0.5], ["Sn", "4j", 0, 0.1744, 0.5]], "relaxed_in": "r²SCAN", "starting_structure": "a calculated one from the Alexandria database"}, "ground_state": {"method": "r²SCAN", "program": "dft", "energy_above_hull_meV_per_atom": 129, "magnetic_order": "none"}, "notes_on_the_results": {"notes": ["By Löwdin's projections, In's p orbital along the axis of Vzz holds 0.69 electrons, and the two across it 0.67 each on average. These counts move charge from anions to cations, so they compare only between sites with like neighbours, and to about 0.03 electron. In our tests an imbalance of under 0.2 electron followed the gradient poorly.", "At Mg, Sn1 and Sn2, a coarser mesh of k-points may change the gradient by up to a quarter, or by 0.04 × 10²¹ V/m² where it is small."]}, "run_times": {"this_property": ["r²SCAN single point with electric field gradients, 2 runs (6 atoms): 12 s (1,350 k-points) and 18 s (2,688 k-points) on 16 vCPUs (Intel Xeon).", "r²SCAN single point (6 atoms, 576 k-points): 33 s on 4 vCPUs (Intel Xeon).", "Together these used 10 vCPU-minutes."]}}